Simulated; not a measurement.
{"series": "recombinative desorption, as the site's atoms change (reaction: H* + H* → H₂(g); crystal: Si; face: (110); cover of the other sites: H; site: two bonded surface atoms)", "what_changes": "the site's atoms", "about": "These values are gathered from the members' own records, and the series may have further members that aren't given here. A pair of members is compared in the methods that have both. The methods disagree on it if two put it in opposite orders, each by more than any stated margin, and it's otherwise too close to tell if one is within that margin. Signs are counted likewise. A percentage is null where the mean size is within the margin. Agreement between methods doesn't show that they're right.", "quantities": [{"quantity": "the barrier from the lowest earlier minimum on the surface to the saddle, in eV", "methods_and_checks": ["Plane-wave PAW DFT on slabs in the DFT code, with no zero-point terms. A learned potential proposed the structures, r²SCAN+rVV10 converged them, and any other method is a single point on those. This sort of step missed our check against measurements. Against 6 measured barriers to the desorption of H₂ from Si, Ge and diamond, and of HCl and HBr from Ge, with zero-point terms added and the lowest of our mechanisms for each, r²SCAN+rVV10 was off by 0.33 eV on average (15% of their mean size), and too high in 4. On the same structures the error was 0.34 eV (15%) in HSE06-D3(BJ), 0.43 eV (19%) in rev-vdW-DF2, 0.49 eV (21%) in RPBE. Of 8 differences over 0.3 eV between those cases, r²SCAN+rVV10 had the right sign in 8, and was off by 0.63 eV (39%) on average. Most of the references rest on desorption peaks with an assumed prefactor, and are uncertain by about 15%. The largest misses, on diamond, are each for one mechanism. RPBE has no dispersion term, so can put a state that dispersion binds, as it does a large adsorbed molecule, far too high. The methods' agreement is therefore also counted without it. A value “on a cluster” is a hybrid's on the slab, corrected to the named method on a cluster that is cut from it, and so isn't independent of that hybrid's."], "members": [{"member": "at two bonded surface atoms (Ge–H and Ge–H)", "note": "Its own record lists a doubt.", "r²SCAN+rVV10": 2.49, "CCSD(T) on a cluster": 2.7, "HSE06-D3(BJ)": 2.51, "rev-vdW-DF2": 2.25, "RPBE": 2.28, "ωB97M-V on a cluster": 2.69}, {"member": "at two bonded surface atoms (Si–H and Ge–H)", "note": "Its own record lists a doubt.", "r²SCAN+rVV10": 2.43, "CCSD(T) on a cluster": 2.67, "HSE06-D3(BJ)": 2.45, "rev-vdW-DF2": 2.21, "RPBE": 2.23, "ωB97M-V on a cluster": 2.63}, {"member": "at two bonded surface atoms (Si–H and Si–H)", "r²SCAN+rVV10": 2.85, "CCSD(T) on a cluster": 3.08, "HSE06-D3(BJ)": 2.83, "rev-vdW-DF2": 2.7, "RPBE": 2.72, "ωB97M-V on a cluster": 3.05}], "agreement": {"margin": 0.03, "all methods but CCSD(T) on a cluster and RPBE and ωB97M-V on a cluster": {"on_each_member's_sign": {"agree": 3, "disagree": 0}, "on_each_pair's_order": {"agree": 3, "disagree": 0}}, "all methods": {"on_each_member's_sign": {"agree": 3, "disagree": 0}, "on_each_pair's_order": {"agree": 2, "disagree": 0, "too_close_to_tell": 1}}, "HSE06-D3(BJ) against r²SCAN+rVV10": {"on_each_member's_sign": {"agree": 3, "disagree": 0}, "on_each_pair's_order": {"agree": 3, "disagree": 0}, "mean_difference": 0.00667, "mean_absolute_difference_as_percent_of_the_mean_size": 0.8, "mean_absolute_difference_in_changes_between_members_as_percent_of_their_mean_size": 9.5}, "rev-vdW-DF2 against r²SCAN+rVV10": {"on_each_member's_sign": {"agree": 3, "disagree": 0}, "on_each_pair's_order": {"agree": 3, "disagree": 0}, "mean_difference": -0.203, "mean_absolute_difference_as_percent_of_the_mean_size": 7.9, "mean_absolute_difference_in_changes_between_members_as_percent_of_their_mean_size": 21.4}, "CCSD(T) on a cluster against r²SCAN+rVV10": {"on_each_member's_sign": {"agree": 3, "disagree": 0}, "on_each_pair's_order": {"agree": 2, "disagree": 0, "too_close_to_tell": 1}, "mean_difference": 0.227, "mean_absolute_difference_as_percent_of_the_mean_size": 8.8, "mean_absolute_difference_in_changes_between_members_as_percent_of_their_mean_size": 7.1}, "RPBE against r²SCAN+rVV10": {"on_each_member's_sign": {"agree": 3, "disagree": 0}, "on_each_pair's_order": {"agree": 3, "disagree": 0}, "mean_difference": -0.18, "mean_absolute_difference_as_percent_of_the_mean_size": 6.9, "mean_absolute_difference_in_changes_between_members_as_percent_of_their_mean_size": 19.0}, "ωB97M-V on a cluster against r²SCAN+rVV10": {"on_each_member's_sign": {"agree": 3, "disagree": 0}, "on_each_pair's_order": {"agree": 3, "disagree": 0}, "mean_difference": 0.2, "mean_absolute_difference_as_percent_of_the_mean_size": 7.7, "mean_absolute_difference_in_changes_between_members_as_percent_of_their_mean_size": 0.0}}}, {"quantity": "the largest rise on the whole way from the reactants to the products, any desorption included, in eV", "methods_and_checks": ["Plane-wave PAW DFT on slabs in the DFT code, with no zero-point terms. A learned potential proposed the structures, r²SCAN+rVV10 converged them, and any other method is a single point on those. This sort of step missed our check against measurements. Against 6 measured barriers to the desorption of H₂ from Si, Ge and diamond, and of HCl and HBr from Ge, with zero-point terms added and the lowest of our mechanisms for each, r²SCAN+rVV10 was off by 0.33 eV on average (15% of their mean size), and too high in 4. On the same structures the error was 0.34 eV (15%) in HSE06-D3(BJ), 0.43 eV (19%) in rev-vdW-DF2, 0.49 eV (21%) in RPBE. Of 8 differences over 0.3 eV between those cases, r²SCAN+rVV10 had the right sign in 8, and was off by 0.63 eV (39%) on average. Most of the references rest on desorption peaks with an assumed prefactor, and are uncertain by about 15%. The largest misses, on diamond, are each for one mechanism. RPBE has no dispersion term, so can put a state that dispersion binds, as it does a large adsorbed molecule, far too high. The methods' agreement is therefore also counted without it. A value “on a cluster” is a hybrid's on the slab, corrected to the named method on a cluster that is cut from it, and so isn't independent of that hybrid's."], "members": [{"member": "at two bonded surface atoms (Ge–H and Ge–H)", "note": "Its own record lists a doubt.", "r²SCAN+rVV10": 2.49, "CCSD(T) on a cluster": 2.7, "HSE06-D3(BJ)": 2.51, "rev-vdW-DF2": 2.25, "RPBE": 2.28, "ωB97M-V on a cluster": 2.69}, {"member": "at two bonded surface atoms (Si–H and Ge–H)", "note": "Its own record lists a doubt.", "r²SCAN+rVV10": 2.43, "CCSD(T) on a cluster": 2.67, "HSE06-D3(BJ)": 2.45, "rev-vdW-DF2": 2.21, "RPBE": 2.23, "ωB97M-V on a cluster": 2.63}, {"member": "at two bonded surface atoms (Si–H and Si–H)", "r²SCAN+rVV10": 2.85, "CCSD(T) on a cluster": 3.08, "HSE06-D3(BJ)": 2.83, "rev-vdW-DF2": 2.7, "RPBE": 2.72, "ωB97M-V on a cluster": 3.05}], "agreement": {"margin": 0.03, "all methods but CCSD(T) on a cluster and RPBE and ωB97M-V on a cluster": {"on_each_member's_sign": {"agree": 3, "disagree": 0}, "on_each_pair's_order": {"agree": 3, "disagree": 0}}, "all methods": {"on_each_member's_sign": {"agree": 3, "disagree": 0}, "on_each_pair's_order": {"agree": 2, "disagree": 0, "too_close_to_tell": 1}}, "HSE06-D3(BJ) against r²SCAN+rVV10": {"on_each_member's_sign": {"agree": 3, "disagree": 0}, "on_each_pair's_order": {"agree": 3, "disagree": 0}, "mean_difference": 0.00667, "mean_absolute_difference_as_percent_of_the_mean_size": 0.8, "mean_absolute_difference_in_changes_between_members_as_percent_of_their_mean_size": 9.5}, "rev-vdW-DF2 against r²SCAN+rVV10": {"on_each_member's_sign": {"agree": 3, "disagree": 0}, "on_each_pair's_order": {"agree": 3, "disagree": 0}, "mean_difference": -0.203, "mean_absolute_difference_as_percent_of_the_mean_size": 7.9, "mean_absolute_difference_in_changes_between_members_as_percent_of_their_mean_size": 21.4}, "CCSD(T) on a cluster against r²SCAN+rVV10": {"on_each_member's_sign": {"agree": 3, "disagree": 0}, "on_each_pair's_order": {"agree": 2, "disagree": 0, "too_close_to_tell": 1}, "mean_difference": 0.227, "mean_absolute_difference_as_percent_of_the_mean_size": 8.8, "mean_absolute_difference_in_changes_between_members_as_percent_of_their_mean_size": 7.1}, "RPBE against r²SCAN+rVV10": {"on_each_member's_sign": {"agree": 3, "disagree": 0}, "on_each_pair's_order": {"agree": 3, "disagree": 0}, "mean_difference": -0.18, "mean_absolute_difference_as_percent_of_the_mean_size": 6.9, "mean_absolute_difference_in_changes_between_members_as_percent_of_their_mean_size": 19.0}, "ωB97M-V on a cluster against r²SCAN+rVV10": {"on_each_member's_sign": {"agree": 3, "disagree": 0}, "on_each_pair's_order": {"agree": 3, "disagree": 0}, "mean_difference": 0.2, "mean_absolute_difference_as_percent_of_the_mean_size": 7.7, "mean_absolute_difference_in_changes_between_members_as_percent_of_their_mean_size": 0.0}}}, {"quantity": "the reaction energy, in eV", "methods_and_checks": ["Plane-wave PAW DFT on slabs in the DFT code, with no zero-point terms. A learned potential proposed the structures, r²SCAN+rVV10 converged them, and any other method is a single point on those. This sort of step missed our check against measurements. Against 6 measured barriers to the desorption of H₂ from Si, Ge and diamond, and of HCl and HBr from Ge, with zero-point terms added and the lowest of our mechanisms for each, r²SCAN+rVV10 was off by 0.33 eV on average (15% of their mean size), and too high in 4. On the same structures the error was 0.34 eV (15%) in HSE06-D3(BJ), 0.43 eV (19%) in rev-vdW-DF2, 0.49 eV (21%) in RPBE. Of 8 differences over 0.3 eV between those cases, r²SCAN+rVV10 had the right sign in 8, and was off by 0.63 eV (39%) on average. Most of the references rest on desorption peaks with an assumed prefactor, and are uncertain by about 15%. The largest misses, on diamond, are each for one mechanism. RPBE has no dispersion term, so can put a state that dispersion binds, as it does a large adsorbed molecule, far too high. The methods' agreement is therefore also counted without it. A value “on a cluster” is a hybrid's on the slab, corrected to the named method on a cluster that is cut from it, and so isn't independent of that hybrid's."], "members": [{"member": "at two bonded surface atoms (Ge–H and Ge–H)", "note": "Its own record lists a doubt.", "r²SCAN+rVV10": 1.53, "CCSD(T) on a cluster": 1.59, "HSE06-D3(BJ)": 1.54, "rev-vdW-DF2": 1.16, "RPBE": 1.01, "ωB97M-V on a cluster": 1.61}, {"member": "at two bonded surface atoms (Si–H and Ge–H)", "note": "Its own record lists a doubt.", "r²SCAN+rVV10": 1.85, "CCSD(T) on a cluster": 1.88, "HSE06-D3(BJ)": 1.85, "rev-vdW-DF2": 1.52, "RPBE": 1.37, "ωB97M-V on a cluster": 1.93}, {"member": "at two bonded surface atoms (Si–H and Si–H)", "r²SCAN+rVV10": 2.28, "CCSD(T) on a cluster": 2.27, "HSE06-D3(BJ)": 2.25, "rev-vdW-DF2": 2.02, "RPBE": 1.88, "ωB97M-V on a cluster": 2.32}], "agreement": {"margin": 0.03, "all methods but CCSD(T) on a cluster and RPBE and ωB97M-V on a cluster": {"on_each_member's_sign": {"agree": 3, "disagree": 0}, "on_each_pair's_order": {"agree": 3, "disagree": 0}}, "all methods": {"on_each_member's_sign": {"agree": 3, "disagree": 0}, "on_each_pair's_order": {"agree": 3, "disagree": 0}}, "HSE06-D3(BJ) against r²SCAN+rVV10": {"on_each_member's_sign": {"agree": 3, "disagree": 0}, "on_each_pair's_order": {"agree": 3, "disagree": 0}, "mean_difference": -0.00667, "mean_absolute_difference_as_percent_of_the_mean_size": 0.7, "mean_absolute_difference_in_changes_between_members_as_percent_of_their_mean_size": 5.3}, "rev-vdW-DF2 against r²SCAN+rVV10": {"on_each_member's_sign": {"agree": 3, "disagree": 0}, "on_each_pair's_order": {"agree": 3, "disagree": 0}, "mean_difference": -0.32, "mean_absolute_difference_as_percent_of_the_mean_size": 17.0, "mean_absolute_difference_in_changes_between_members_as_percent_of_their_mean_size": 14.7}, "CCSD(T) on a cluster against r²SCAN+rVV10": {"on_each_member's_sign": {"agree": 3, "disagree": 0}, "on_each_pair's_order": {"agree": 3, "disagree": 0}, "mean_difference": 0.0267, "mean_absolute_difference_as_percent_of_the_mean_size": 1.8, "mean_absolute_difference_in_changes_between_members_as_percent_of_their_mean_size": 9.3}, "RPBE against r²SCAN+rVV10": {"on_each_member's_sign": {"agree": 3, "disagree": 0}, "on_each_pair's_order": {"agree": 3, "disagree": 0}, "mean_difference": -0.467, "mean_absolute_difference_as_percent_of_the_mean_size": 24.7, "mean_absolute_difference_in_changes_between_members_as_percent_of_their_mean_size": 16.0}, "ωB97M-V on a cluster against r²SCAN+rVV10": {"on_each_member's_sign": {"agree": 3, "disagree": 0}, "on_each_pair's_order": {"agree": 3, "disagree": 0}, "mean_difference": 0.0667, "mean_absolute_difference_as_percent_of_the_mean_size": 3.5, "mean_absolute_difference_in_changes_between_members_as_percent_of_their_mean_size": 5.3}}}]}